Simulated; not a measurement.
{"property": "how strain changes a point defect's energies", "host": "B2 NiAl", "formula": "NiAl", "defect": "vanadium on a site of Al", "symbol": "V_Al", "method": "Plane-wave PAW DFT, in a supercell of 128 sites with 6×6×6 k-points, Methfessel–Paxton smearing of 0.2 eV and the defect's own symmetry, at 0 K and without vibrations, dispersion or spin–orbit coupling. It started on that site and was rattled and relaxed, and no other site was searched. PBEsol relaxed the atoms to 0.005 eV/Å without strain, and to 0.01 at each strain of the series. r²SCAN and RPBE each moved the atoms again, without strain. Each method has its own lattice and elastic constants, and its cutoff's middle is 390 eV in PBEsol, 570 eV in r²SCAN and 390 eV in RPBE. Each relaxed cell was searched for lower electronic states of that symmetry. A strained one starts from the unstrained structure and magnetic order, so another form may come lower under strain. Dipoles come from the stress less the perfect supercell's, averaged over the defect's own symmetry.", "known_error": "On about 4×4×4 k-points the main method (PBEsol, or RPBE in Fe, Co and Ni) missed 63 measured volumes of solutes and vacancies in elemental metals by just over 25% of their mean size on average, with every clear sign right, which narrowly fails a mark that was set beforehand. It was worst in iron and for both vacancies that were checked, whose contractions came out about twice the measured ones. No compound was checked. The series' departures from straight lines depend on the k-mesh, and are unsure.", "definitions": "Strain and stress are positive in tension. The conventional cell's a lies along x and its b in the plane of x and y, and tensors are listed as xx, yy, zz, yz, xz and xy. The elastic dipole is minus the formation energy's slope in the strain, with the atoms' chemical potentials fixed. The relaxation volume is that energy's slope in the pressure, where 1 Å³ is 6.24 meV/GPa. It's the crystal's change of volume at a fixed number of sites. An atom's listed neighbours are only its nearest, and may leave out bonds that are over about a tenth longer. Under biaxial strain the crystal is a film on the named plane with a free face, and under uniaxial stress a bar along the named direction with free sides, both by linear elasticity.", "notes": [], "host_crystal": {"space_group": "Pm-3m", "a_b_c_Å": {"PBEsol": [2.862, 2.862, 2.862], "r²SCAN": [2.864, 2.864, 2.864], "RPBE": [2.916, 2.916, 2.916]}, "volume_per_atom_Å3": {"PBEsol": 11.72, "r²SCAN": 11.74, "RPBE": 12.4}, "bulk_modulus_GPa": {"PBEsol": 173, "r²SCAN": 176, "RPBE": 149}, "elastic_constants_in_PBEsol_GPa": {"C11": 225, "C12": 147, "C44": 128}}, "structure_in_PBEsol": {"point_group_within_0.04_Å": "m-3m", "in_words": "One V has 8 Ni at 2.45 Å, and lies on a site of Al, which in the perfect crystal has 8 neighbours at a mean 2.48 Å.", "nearest_atoms_Å": ["V 0.00 0.00 0.00", "Ni -1.41 -1.41 -1.41", "Ni -1.41 -1.41 1.41", "Ni 1.41 -1.41 -1.41", "Ni 1.41 -1.41 1.41", "Ni -1.41 1.41 -1.41", "Ni 1.41 1.41 -1.41", "Ni -1.41 1.41 1.41", "Ni 1.41 1.41 1.41"]}, "Bader_charges_and_volumes_in_PBEsol": "V +0.96 e and 9.8 Å³; the perfect host's Al +1.74 e and 6.2 Å³; the perfect host's Ni -1.74 e and 17.2 Å³", "elastic_dipole_eV": {"PBEsol": [0.7, 0.7, 0.7, 0.0, 0.0, 0.0], "r²SCAN": [1.1, 1.1, 1.1, 0.0, 0.0, 0.0], "RPBE": [0.8, 0.8, 0.8, 0.0, 0.0, 0.0]}, "relaxation_volume_Å3": {"PBEsol": 0.6, "r²SCAN": 1.0, "RPBE": 0.9}, "slopes_of_the_formation_energy": {"meV_per_%_of_biaxial_strain": {"(0 0 1)": {"PBEsol": -5, "r²SCAN": -8, "RPBE": -5}}, "meV_per_%_of_strain_under_uniaxial_stress": {"[1 0 0]": {"PBEsol": -1, "r²SCAN": -2, "RPBE": -2}}}, "agreement_of_the_methods": "Each of the defect's volumes and slopes has 3 methods. Of the 1 that aren't close to zero, they agree on every sign, and their range is a median 35% of the largest size.", "series_in_PBEsol": {"hydrostatic_pressure": {"volume_change_%": [-1.5, 0.0, 1.5], "pressure_GPa": [2.68, 0.0, -2.5], "defect": {"change_in_formation_energy_meV": [11, 0, -9], "mean_distance_from_V_to_its_8_nearest_Ni_Å": [2.435, 2.446, 2.457]}}, "biaxial_strain_on_(0 0 1)": {"strain_%": [-2.0, -1.0, 0.0, 1.0, 2.0], "stress_GPa": [-3.42, -1.75, 0.0, 1.86, 3.87], "volume_change_per_unit_strain": 0.69, "defect": {"change_in_formation_energy_meV": [4, 4, 0, -6, -11], "mean_distance_from_V_to_its_8_nearest_Ni_Å": [2.438, 2.442, 2.446, 2.452, 2.458]}}, "uniaxial_stress_along_[1 0 0]": {"strain_%": [-1.0, 0.0, 1.0], "stress_GPa": [-1.16, 0.0, 1.02], "volume_change_per_unit_strain": 0.21, "defect": {"change_in_formation_energy_meV": [1, 0, -2], "mean_distance_from_V_to_its_8_nearest_Ni_Å": [2.445, 2.446, 2.448]}}}, "run_times": ["PBEsol relaxation, in the DFT code (128 atoms): 51 s on 32 vCPUs (AMD EPYC).", "PBEsol relaxation and search for lower states of the perfect supercell, in the DFT code (128 atoms): 56 s on 32 vCPUs (AMD EPYC).", "PBEsol relaxation and search for lower states, in the DFT code (128 atoms): 300 s on 32 vCPUs (Intel Xeon).", "PBEsol relaxations and searches for lower states under strain of the perfect supercell, in the DFT code, 3 runs (128 atoms): 116 to 393 s each on 32 vCPUs (AMD EPYC).", "PBEsol relaxations and searches for lower states under strain, in the DFT code, 3 runs (128 atoms): 238 to 1,736 s each on 32 vCPUs (AMD EPYC, Intel Xeon).", "r²SCAN relaxation and search for lower states of the perfect supercell, in the DFT code (128 atoms): 123 s on 32 vCPUs (AMD EPYC).", "r²SCAN relaxation and search for lower states, in the DFT code (128 atoms): 757 s on 32 vCPUs (AMD EPYC).", "RPBE relaxation and search for lower states of the perfect supercell, in the DFT code (128 atoms): 76 s on 32 vCPUs (AMD EPYC).", "RPBE relaxation and search for lower states, in the DFT code (128 atoms): 209 s on 32 vCPUs (Intel Xeon)."]}